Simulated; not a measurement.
{"formula": "K2Sn(NH2)6", "space_group": "R-3", "property": "elastic stiffness", "method": {"name": "r²SCAN, from the stresses under strains of about 1% with the atoms relaxed, at 0 K", "program": "dft", "known_error": "In our tests of r²SCAN on semiconductors and insulators without moments, the bulk modulus was typically 6% from the measured one (167 crystals), and the shear modulus 4%, mostly too high (57)."}, "notes": ["The constants are the independent ones, in Voigt's notation, with x along a and y in the plane of a and b.", "The first three moduli are a polycrystal's, as Hill's means of Reuss's and Voigt's bounds, and they give the sound speeds and the Debye temperature. The hydrostatic bulk modulus is a single crystal's, in the limit of zero pressure. The minimum conductivity is Cahill's estimate of what vibrations alone would carry in the same solid fully disordered, at high temperature, and isn't the crystal's.", "An elastically stable crystal can still have unstable vibrations.", "The values leave out spin–orbit coupling.", "The remaining notes are on the crystal's structure and ground state.", "The gap in r²SCAN is typically 20 to 30% too narrow, by our tests."], "caution": "Some of these results are doubtful; see the notes after them.", "values": {"bulk_modulus_GPa": 13.9, "shear_modulus_GPa": 6.0, "young_modulus_GPa": 15.6, "poisson_ratio": 0.31, "elastically_stable": true, "elastic_constants_GPa": {"C11": 17.8, "C12": 6.8, "C13": 11.7, "C33": 44.5, "C44": 9.0, "C14": 2.2, "C15": -4.5}, "density_g_per_cm3": 2.11, "hydrostatic_bulk_modulus_GPa": 12.3, "bulk_modulus_bounds_GPa": [12.3, 15.6], "shear_modulus_bounds_GPa": [3.9, 8.0], "universal_anisotropy_index": 5.6, "bulk_over_shear_modulus": 2.34, "young_moduli_along_x_y_z_GPa": [8.4, 8.4, 33.4], "linear_compressibilities_along_x_y_z_per_TPa": [40.0, 40.0, 1.46], "longitudinal_sound_speed_km_per_s": 3.22, "transverse_sound_speed_km_per_s": 1.68, "mean_sound_speed_km_per_s": 1.88, "debye_temperature_K": 252, "minimum_lattice_thermal_conductivity_W_per_m_K": 0.74}, "measured": ["Measured on K2Sn(NH2)6 (R-3m): density 2.15 g/cm³ (powder)."], "structure": {"cell": {"a": 6.317, "c": 20.026}, "sites": [["K", "6c", 0, 0, 0.178], ["Sn", "3a", 0, 0, 0], ["N", "18f", 0.003, 0.2795, 0.0657], ["H", "18f", 0.0421, 0.7636, 0.2957], ["H", "18f", 0.0692, 0.5534, 0.2584]], "relaxed_in": "r²SCAN", "starting_structure": "a calculated one from the Materials Project"}, "ground_state": {"method": "r²SCAN", "program": "dft", "energy_above_hull_meV_per_atom": 0, "magnetic_order": "none"}, "notes_on_the_results": {"notes": ["The crystal is so anisotropic that its polycrystal's shear modulus, and what follows from that, is only a rough guide."]}, "run_times": {"this_property": ["r²SCAN relaxation in a fixed cell for the elastic constants, 5 runs (21 atoms, 98 k-points): from 5 s (1 step) to 26 s (6 steps) on 16 vCPUs (AMD EPYC), summing to 84 s."]}}